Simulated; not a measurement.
{"formula": "La2Ru2Zn15", "space_group": "R-3m", "property": "plasma frequency and Fermi velocity", "method": {"name": "r²SCAN", "program": "The DFT code and BoltzTraP2 26.3.1", "known_error": "In our tests on 28 metals, its plasma frequencies missed the measured ones by 13% in the median and were mostly too high, most of all in the magnets Fe and FeSn, at 1.7 and 2.6 times the measured."}, "notes": ["BoltzTraP2 interpolated the bands from 1353 irreducible k-points. The sums over the Fermi surface are at 300 K, without spin–orbit coupling. The plasma frequency is Drude's, unscreened. All electrons are taken to have one mean free path λ, which isn't calculated. Correlations that make electrons heavier are left out."], "values": {"plasma_frequency_eV": 2.6, "rms_fermi_velocity_1e5_m_per_s": 3.97, "resistivity_times_mean_free_path_1e-16_ohm_m2": 31.6, "lowest_plasma_frequency_eV": 2.23, "highest_plasma_frequency_eV": 3.23, "resistivity_times_mean_free_path_along_best_axis_1e-16_ohm_m2": 21.9, "resistivity_times_mean_free_path_along_worst_axis_1e-16_ohm_m2": 40.5}, "structure": {"cell": {"a": 9.026, "c": 12.97}, "sites": [["La", "6c", 0, 0, 0.3372], ["Ru", "6c", 0, 0, 0.0995], ["Zn", "9d", 0.5, 0, 0.5], ["Zn", "18f", 0.2812, 0, 0], ["Zn", "18h", 0.1641, 0.8359, 0.1802]], "relaxed_in": "r²SCAN", "starting_structure": "a calculated one from the Alexandria database"}, "ground_state": {"method": "r²SCAN", "program": "dft", "energy_above_hull_meV_per_atom": 20, "magnetic_order": "none"}, "notes_on_the_results": {"notes": ["The plasma frequency is 2.23 eV in the ab plane and 3.23 along c, with a root mean square of 2.60. On their own k-mesh, these sums have 0.26 states per eV and atom at the Fermi level.", "The resistivity times λ is 40.5 × 10⁻¹⁶ Ω m² in the ab plane and 21.9 along c, with a harmonic mean of 31.6."]}, "run_times": {"this_property": ["r²SCAN single point with band energies, 9 runs (19 atoms, 175 k-points): from 12 s (bands at 35 k-points) to 1.8 min (bands at 1,353 k-points) on 16 vCPUs (AMD EPYC), summing to 6.6 min.", "BoltzTraP2, band interpolation and Boltzmann transport, 5 runs (19 atoms, 8 bands): from 3 s (35 irreducible k-points) to 14 s (1,353 irreducible k-points) on 4 vCPUs (AMD EPYC), summing to 28 s.", "Together these used 1.8 vCPU-hours."]}}